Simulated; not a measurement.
{"formula": "CrBr3", "space_group": "R-3", "property": "the electronic and static permittivities, Born charges and optical vibrations at Γ", "method": {"name": "the dielectric response, starting from the crystal as relaxed in PBE+U (U = 2.8 eV on Cr)", "program": "our DFT code", "run_in": "PBE+U", "as_run": ["Our DFT code calculated the response to a field and the vibrations at Γ by perturbation theory in PBE+U, for the relaxed crystal, in its magnetic order."], "by_quantity": ["birefringence: PBE+U, of the electrons alone, at long wavelengths; in size", "refractive index: PBE+U, of the electrons alone, at long wavelengths"], "in_general": "Perturbation theory gives the electronic permittivity and, except in most magnets, the Born charges. Where it can't take the ground state's functional, another stands in. Harmonic vibrations give the ions' part. Against measurements, r²SCAN's electronic permittivity was typically 5% off (HSE06's 2%), at worst 31% high or 66% low, and the top frequency 3%. Across 120 crystals, r²SCAN's static permittivity was typically 4% off below 20, and 21% above. Our DFT code gives the electrons' response and force constants. A repeat uses VASP. Our own scripts take slopes where runs give only forces or Berry phases, impose symmetry and sum rules, find the modes, and apply Gonze and Lee's formulas.", "caveats": ["It is sometimes given in P3, a subgroup of this structure's R-3."]}, "notes": ["Our DFT code calculated the response to a field and the vibrations at Γ by perturbation theory in PBE+U, for the relaxed crystal, in its magnetic order."], "caution": "Some of these results are doubtful; see the notes after them.", "values": {"electronic_permittivity": 4.24, "static_permittivity": 5.1, "refractive_index": 2.058, "birefringence": 0.526, "lowest_optical_vibration_at_Γ_in_cm⁻¹": 62, "highest_vibration_at_Γ_without_the_longitudinal_shift_in_cm⁻¹": 290, "highest_vibration_at_Γ_with_the_longitudinal_shift_in_cm⁻¹": 295}, "structure": {"cell": {"a": 6.496, "c": 21.336}, "sites": [["Cr", "6c", 0, 0, 0.1666], ["Br", "18f", -0.0252, 0.3082, 0.0987]], "relaxed_in": "PBE+U (U = 2.8 eV on Cr)", "starting_structure": "a measured one from the Crystallography Open Database"}, "notes_on_the_results": {"notes": ["Electronic permittivity ε∞, with the ions held: 4.92 in the plane of a and b and 2.87 along c, with a mean of 4.24. Well below the gap and above the vibrations, the mean gives a refractive index of 2.058, and the birefringence is 0.526, with the lower index for a field along c.", "Born charges in e, as means over directions: Cr +2.07 (principal values +0.87, +2.67 and +2.67), Br −0.69 (principal values −1.43, −0.62 and −0.02).", "Static permittivity, with the ions free and the cell held: 6.15 in the plane of a and b and 2.98 along c, with a mean of 5.09. Of the 0.86 that the ions add to the mean, 0.76 comes from the vibration at 242 cm⁻¹ (kinetic energy 78% Cr and 22% Br). The polar vibrations' mean frequency, weighted by what each adds and taken over inverse squares, is 229 cm⁻¹. That leaves out those under 142 cm⁻¹, which together add only 0.01.", "Optical vibrations at Γ, without the longitudinal shift, in cm⁻¹: 62 (×2), 69*, 88, 95* (×2), 108, 128 (×2), 138 (×2), 142* (×2), 161*, 163, 228, 242* (×2), 260 (×2), 290*. Those marked * are infrared-active. The lowest one's kinetic energy is 100% Br, and the highest one's 80% Cr and 20% Br. With the field that a long polar wave brings, the highest frequency in any direction is 295 cm⁻¹."], "on_the_method": {"caveats": ["Its layers, chains or molecules are all but unbound in this functional, so its volume probably depends on where the relaxation stopped."]}}, "run_times": {"this_calculation": ["Our DFT code, PBE+U DFPT Γ-point phonons, permittivity and Born charges with their ground state (8 atoms, 81 k-points, 200-point k-mesh for the field's response in a reduced basis, 600-point k-mesh for the sum of the electric susceptibility, spin-polarised): 2.4 min on 16 vCPUs (AMD EPYC)."]}}